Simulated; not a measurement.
{"formula": "Rb3As", "space_group": "P6_3/mmc", "property": "effective masses", "method": {"name": "r²SCAN+rVV10 without spin–orbit coupling or phonons, as the bare bands' conductivity masses, averaged over each edge's carriers at 300 K", "program": "The DFT code and BoltzTraP2 26.3.1"}, "notes": ["A carrier's mass is the harmonic mean over directions.", "The distance to the next band is the least at one k-point, among the states within 0.1 eV of the edge."], "caution": "Some of these results are doubtful; see the notes after them.", "structure": {"cell": {"a": 6.023, "c": 10.624}, "sites": [["Rb", "2b", 0, 0, 0.25], ["Rb", "4f", "1/3", "2/3", 0.5818], ["As", "2c", "1/3", "2/3", 0.25]], "relaxed_in": "r²SCAN+rVV10", "starting_structure": "a calculated one from the Materials Project"}, "values": {"electron_mass_mₑ": 0.15, "electron_masses_by_direction_mₑ": {"in the ab plane": 0.18, "along c": 0.11}, "electron_density_of_states_mass_mₑ": 0.14, "effective_density_of_conduction_states_at_300_K_per_cm3": 1.3e+18, "conduction_bottom_at": "Γ", "distance_to_the_next_conduction_band_eV": 2.23, "hole_mass_mₑ": 2.5, "hole_masses_by_direction_mₑ": {"in the ab plane": 2.2, "along c": 3.4}, "hole_density_of_states_mass_mₑ": 5.1, "effective_density_of_valence_states_at_300_K_per_cm3": 2.9e+20, "valence_top_at": "M", "distance_to_the_next_valence_band_eV": 0.0}, "ground_state": {"method": "r²SCAN+rVV10", "program": "dft", "energy_above_hull_meV_per_atom": 0, "magnetic_order": "none"}, "notes_on_the_results": {"notes": ["The gap of these bands, 0.14 eV, is well under HSE06's with spin–orbit coupling, 0.39, so a light band's mass is probably too light.", "The remaining notes are on the crystal's structure and ground state.", "In r²SCAN+rVV10, a gap as narrow as this crystal's is often half the real one, or less."], "on_the_method": {"known_error": "These bands' gap is far from HSE06's, which our tests don't cover, and a light band's mass can then be off by a factor of two or more."}}, "run_times": {"this_property": ["r²SCAN+rVV10 single point with band energies, 3 runs (8 atoms, 75 k-points): from 7 s (bands at 1 k-point) to 10 s (bands at 30 k-points) on 4 vCPUs (AMD EPYC), summing to 25 s.", "r²SCAN+rVV10 single point with band energies, 4 runs (8 atoms, 75 k-points): from 10 s (bands at 135 k-points) to 15 s (bands at 320 k-points) on 16 vCPUs (AMD EPYC), summing to 47 s.", "BoltzTraP2, band interpolation and Boltzmann transport (8 atoms, 6 bands, 277 irreducible k-points): 10 s on 4 vCPUs (AMD EPYC).", "Together these used 15 vCPU-minutes."]}}